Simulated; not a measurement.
{"formula": "AgCuHgGeSe4", "space_group": "I-4", "property": "electronic permittivity and Born charges", "method": {"name": "HSE06 perturbation theory, with the ions held, on the structure from r²SCAN+rVV10", "program": "dft", "known_error": "In our tests of HSE06 on 19 crystals without moments, the electronic permittivity was typically 2% from the measured one, and at worst 35% too low."}, "notes": ["HSE06, or a U, can also open a gap in a crystal that is really a metal, and an insulator's response then doesn't apply to it.", "The structure's stability wasn't tested in HSE06.", "The remaining notes are on the crystal's structure and ground state.", "The ground state's two gaps alone don't show whether spin–orbit coupling has inverted the bands.", "r²SCAN+rVV10 puts Cu's and Ag's filled d levels too high, so such a compound's gap is typically 0.6 to 1.1 eV too narrow, and can close."], "caution": "Some of these results are doubtful; see the notes after them.", "values": {"electronic_permittivity": null, "refractive_index": null, "principal_refractive_indices": null, "birefringence": null, "reflectance_below_the_gap": null, "electronic_polarisability_Å3_per_formula_unit": null, "electronic_permittivity_tensor": null, "born_charges_e": null}, "structure": {"cell": {"a": 5.891, "c": 11.251}, "sites": [["Ag", "2a", 0, 0, 0], ["Cu", "2b", 0, 0, 0.5], ["Hg", "2c", 0, 0.5, 0.25], ["Ge", "2d", 0, 0.5, 0.75], ["Se", "8g", 0.2118, 0.2559, 0.6209]], "relaxed_in": "r²SCAN+rVV10", "starting_structure": "a calculated one from the Open Quantum Materials Database"}, "ground_state": {"method": "r²SCAN+rVV10", "program": "dft", "energy_above_hull_meV_per_atom": 12, "magnetic_order": "none"}, "notes_on_the_results": {"notes": ["The numbers that follow are only as calculated, and are too unsure to count as results. The response to a field didn't converge with the k-points of our usual mesh, and no finer one was run.", "Electronic permittivity ε∞, with the ions held: 9.46 in the plane of a and b and 9.15 along c, with a mean of 9.35. Well below the gap and above the vibrations, the mean gives a refractive index of 3.058, and the birefringence is 0.051, with the lower index for a field along c.", "Born charges in e, as means over directions: Ag +1.27, Cu +1.09, Hg +3.01 (principal values +2.24, +3.39 and +3.39), Ge +2.65 (principal values +2.21, +2.87 and +2.87), Se −2.01 (principal values −3.09, −1.68 and −1.25).", "The crystal has no gap in r²SCAN+rVV10, and a separate run found one of 0.42 eV in HSE06. Band gap in HSE06, with spin–orbit coupling: 0.34 eV, against 0.42 eV without it.", "Where the gap without exact exchange is narrow or closed, as it is here, HSE06's electronic permittivity can be far off."]}, "run_times": {"this_property": ["HSE06 single point (8 atoms, 4×4×4 k-mesh): 50 s on 16 vCPUs (AMD EPYC).", "HSE06 DFPT permittivity and Born charges with their ground state (8 atoms, 4×4×4 k-mesh): 14 min on 16 vCPUs (AMD EPYC).", "Together these used 3.9 vCPU-hours."]}}